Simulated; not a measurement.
{"series": "Core levels of the products of the adsorption of the compounds MH3 on Ir(111), with a quarter layer of O in fcc hollows (2×2)", "what_changes": "the central atom M", "about": "These values are gathered from the members' own records, and the series may have further members that aren't given here. A pair of members is compared in the methods that have both. The methods disagree on it if two put it in opposite orders, each by more than any stated margin, and it's otherwise too close to tell if one is within that margin. Signs are counted likewise. A percentage is null where the mean size is within the margin. Agreement between methods doesn't show that they're right.", "quantities": [{"quantity": "shift of the named atom's line from the free molecule's, in eV", "methods_and_checks": ["Plane-wave PAW DFT in VASP 6.6.1, as the difference of total energies with and without a core hole, corrected on a surface for the hole's periodic images. Each functional takes the same structure, which r²SCAN+rVV10 in our DFT code relaxed, mostly from a learned potential's proposal. Each element's binding energies are tied to one measured line, so the functionals' agreement on their size shows little, and it's their changes between members that test them. The runs have a frozen core, and on our test molecules r²SCAN's 2p shifts of Al, Si, P and S were on average 6 to 7% larger than all-electron PySCF's, by up to 0.6 eV, and some metals' were off by as large a share or more. A small shift whose initial- and final-state parts nearly cancel can be off by a larger one. A member with unlike atoms of an element gives the sort that its note names. Unless the quantity names an element, that atom can be of another element from one member to the next, as the one that binds comes first. Outside metals each face has its own zero, its vacuum level, so a change of binding energy between faces includes that of their potentials, and spectra wouldn't show it as it stands. Members can differ in their site and coverage, and their own records have the known errors."], "members": [{"member": "BH3", "note": "1s of B, bonded to O and 3 Ir of the surface; counted from free BH3's B bonded to 3 H; its sort is unchecked against measurements", "r²SCAN": -2.34, "RPBE": -2.68, "PBEsol": -2.42}, {"member": "PH3", "note": "2p3/2 of P in HP, bonded to H, and to O and 2 Ir of the surface; counted from free PH3's P bonded to 3 H; its sort is unchecked against measurements", "r²SCAN": -0.59, "RPBE": -0.83, "PBEsol": -0.57}], "agreement": {"margin": 0.1, "all methods": {"on_each_member's_sign": {"agree": 2, "disagree": 0}, "on_each_pair's_order": {"agree": 1, "disagree": 0}}, "RPBE against r²SCAN": {"on_each_member's_sign": {"agree": 2, "disagree": 0}, "on_each_pair's_order": {"agree": 1, "disagree": 0}, "mean_difference": -0.29, "mean_absolute_difference_as_percent_of_the_mean_size": 19.8, "mean_absolute_difference_in_changes_between_members_as_percent_of_their_mean_size": 5.7}, "PBEsol against r²SCAN": {"on_each_member's_sign": {"agree": 2, "disagree": 0}, "on_each_pair's_order": {"agree": 1, "disagree": 0}, "mean_difference": -0.03, "mean_absolute_difference_as_percent_of_the_mean_size": 3.4, "mean_absolute_difference_in_changes_between_members_as_percent_of_their_mean_size": 5.7}}}, {"quantity": "shift from the substrate's own line, of a surface atom that the species has changed, in eV", "methods_and_checks": ["Plane-wave PAW DFT in VASP 6.6.1, as the difference of total energies with and without a core hole, corrected on a surface for the hole's periodic images. Each functional takes the same structure, which r²SCAN+rVV10 in our DFT code relaxed, mostly from a learned potential's proposal. Each element's binding energies are tied to one measured line, so the functionals' agreement on their size shows little, and it's their changes between members that test them. The runs have a frozen core, and on our test molecules r²SCAN's 2p shifts of Al, Si, P and S were on average 6 to 7% larger than all-electron PySCF's, by up to 0.6 eV, and some metals' were off by as large a share or more. A small shift whose initial- and final-state parts nearly cancel can be off by a larger one. A member with unlike atoms of an element gives the sort that its note names. Unless the quantity names an element, that atom can be of another element from one member to the next, as the one that binds comes first. Outside metals each face has its own zero, its vacuum level, so a change of binding energy between faces includes that of their potentials, and spectra wouldn't show it as it stands. Members can differ in their site and coverage, and their own records have the known errors."], "members": [{"member": "BH3", "note": "4f7/2 of surface Ir bonded to H and 9 Ir, and to B of the species; its sort is unchecked against measurements", "r²SCAN": -0.13, "RPBE": -0.14, "PBEsol": -0.18}, {"member": "PH3", "note": "4f7/2 of surface Ir bonded to 9 Ir, and to P of the species; its sort is unchecked against measurements", "r²SCAN": -0.27, "RPBE": -0.28, "PBEsol": -0.29}], "agreement": {"margin": 0.1, "all methods": {"on_each_member's_sign": {"agree": 2, "disagree": 0}, "on_each_pair's_order": {"agree": 1, "disagree": 0}}, "RPBE against r²SCAN": {"on_each_member's_sign": {"agree": 2, "disagree": 0}, "on_each_pair's_order": {"agree": 1, "disagree": 0}, "mean_difference": -0.01, "mean_absolute_difference_as_percent_of_the_mean_size": 5.0, "mean_absolute_difference_in_changes_between_members_as_percent_of_their_mean_size": 0.0}, "PBEsol against r²SCAN": {"on_each_member's_sign": {"agree": 2, "disagree": 0}, "on_each_pair's_order": {"agree": 1, "disagree": 0}, "mean_difference": -0.035, "mean_absolute_difference_as_percent_of_the_mean_size": 17.5, "mean_absolute_difference_in_changes_between_members_as_percent_of_their_mean_size": 21.4}}}]}